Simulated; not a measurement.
{"formula": "Ba2AgCo3F12", "space_group": "C2/m", "property": "electric field gradients and quadrupole couplings", "method": {"name": "r²SCAN+U (U = 2.3 eV on Co)", "program": "dft", "known_error": "In our tests on 74 crystals, none a known magnet or with a U, 83 quadrupole couplings lay typically 10% from the measured ones, but small ones can be far off, and in four salts with nearly degenerate d orbitals Fe's Mössbauer splittings were mostly 1.6 to 3 times too large."}, "notes": ["The gradients are for atoms at rest. Vzz is the tensor's principal value of largest size. A coupling is the size of eQVzz/h, for the isotope's tabulated quadrupole moment Q (Stone, IAEA, INDC(NDS)-0833, 2021). A site's number counts its element's sites in the structure's order.", "The gradients are those of the magnetic state, whose order, uneven filling of the orbitals or slight distortion can give a site a gradient or an asymmetry that the structure's symmetry forbids. Where it makes a site's atoms differ, the largest is given. An NQR line leaves out the hyperfine field of that order, which would split it.", "The remaining notes are on the crystal's structure and ground state.", "In our tests on five chlorides and bromides, the gap in r²SCAN with a U was up to 1.5 eV too narrow. We have tested no fluoride, whose gap may be several eV too narrow.", "r²SCAN+U can choose the wrong magnetic order, or give one to a crystal that really has none.", "With a U, an order of the d orbitals can distort a crystal far more than it really does."], "caution": "Some of these results are doubtful; see the notes after them.", "values": {"sites": {"Ag": {"Vzz_1e21_V_per_m2": 3.8, "asymmetry": 0.28}, "Ba": {"Vzz_1e21_V_per_m2": 7.83, "asymmetry": 0.36, "isotope": "137Ba", "quadrupole_coupling_size_MHz": 44.7, "highest_NQR_line_MHz": 22.8}, "Co1": {"Vzz_1e21_V_per_m2": 15.3, "asymmetry": 0.07, "Vzz_axis": "towards a neighbouring F", "isotope": "59Co", "quadrupole_coupling_size_MHz": 155, "highest_NQR_line_MHz": 33.2}, "Co2": {"Vzz_1e21_V_per_m2": -7.93, "asymmetry": 0.96, "Vzz_axis": "at 45° to its shortest bond (to F)", "isotope": "59Co", "quadrupole_coupling_size_MHz": 80.5, "highest_NQR_line_MHz": 15.6}, "F1": {"Vzz_1e21_V_per_m2": 7.9, "asymmetry": 0.17}, "F2": {"Vzz_1e21_V_per_m2": 4.43, "asymmetry": 0.84}, "F3": {"Vzz_1e21_V_per_m2": 5.46, "asymmetry": 0.82}, "F4": {"Vzz_1e21_V_per_m2": 4.06, "asymmetry": 0.21}}}, "structure": {"cell": {"a": 12.172, "b": 7.33, "c": 6.726, "beta": 122.23}, "sites": [["Ag", "2a", 0, 0, 0], ["Ba", "4i", 0.3675, 0, 0.1563], ["Co", "2c", 0, 0, 0.5], ["Co", "4f", 0.25, 0.25, 0.5], ["F", "4i", 0.1578, 0, 0.7674], ["F", "4i", 0.3325, 0, 0.5492], ["F", "8j", 0.0534, 0.1959, 0.3715], ["F", "8j", 0.1883, 0.2183, 0.1546]], "relaxed_in": "r²SCAN+U (U = 2.3 eV on Co)", "starting_structure": "a calculated one from the Alexandria database"}, "ground_state": {"method": "r²SCAN+U", "program": "dft", "energy_above_hull_meV_per_atom": 51, "magnetic_order": "ferrimagnetic", "kind_of_order_is_decided_in_this_method": false}, "notes_on_the_results": {"notes": ["By Löwdin's projections, Co1's d orbitals hold 6.73 electrons, and dxy + dx²−y² − (dxz + dyz)/2 − dz² is +0.75, with z along the axis of Vzz; Co2's d orbitals hold 7.18 electrons, and dxy + dx²−y² − (dxz + dyz)/2 − dz² is −0.24, with z along the axis of Vzz. These counts move charge from anions to cations, so they compare only between sites with like neighbours, and to about 0.03 electron. A positive imbalance makes Vzz more positive, but uneven p orbitals, which aren't counted, often outweigh it.", "Where the asymmetry is near 1, Vzz's sign and axis say little.", "The remaining notes are on the crystal's structure and ground state.", "The crystal's relaxation moved far from the starting structure.", "The crystal's relaxation began in space group R-3m with 18 atoms in the primitive cell, and didn't keep that symmetry.", "The magnetic order is undecided, since the lowest states are too close to rank with confidence.", "The electrons with a U may settle in several states, and this is the lowest that a search found in this cell."]}, "run_times": {"this_property": ["r²SCAN+U single point with electric field gradients (18 atoms, 162 k-points, spin-polarised): 39 s on 16 vCPUs (AMD EPYC).", "r²SCAN+U single point (18 atoms, 162 k-points, spin-polarised): 36 s on 16 vCPUs (AMD EPYC).", "Together these used 20 vCPU-minutes."]}}